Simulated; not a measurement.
{"formula": "AlN", "space_group": "P6_3mc", "property": "Pockels effect", "method": {"name": "r²SCAN perturbation theory for χ⁽²⁾, the Raman tensors, the Born charges and the vibrations at Γ, in a clamped cell at 0 K and at low optical frequency", "program": "The DFT code for χ⁽²⁾, the Raman tensors and the refractive indices, 0.2.0 for the vibrations, the Born charges and the clamped permittivity, and 0.2.0 for the crystal's structure, with our own scripts for combining those by Veithen, Gonze and Ghosez's formula", "known_error": "In our tests on ten bulk crystals with gaps over 1.5 eV in r²SCAN, a main entry was typically 16% from the measured one and 0.6 to 1.3 times it, but three or four times off against films of AlN and GaN, and other entries were rougher."}, "notes": ["r is in Voigt's notation, with x along a and z along c. Symmetry gives the entries that aren't listed, and all change sign in the inverted crystal.", "Each largest value is over all polarisations of the light and directions of the field. The field's sense, which isn't given, is the one that makes r positive, and its parts' signs follow that.", "A field E changes the refractive index n by −n³rE/2.", "The remaining notes are on the crystal's structure and ground state.", "The gap in r²SCAN is typically 20 to 30% too narrow, by our tests."], "caution": "The crystal's structure or ground state is in some doubt; see the notes after the results.", "structure": {"cell": {"a": 3.107, "c": 4.978}, "sites": [["Al", "2b", "1/3", "2/3", 0], ["N", "2b", "1/3", "2/3", 0.3816]], "relaxed_in": "r²SCAN", "starting_structure": "a measured one from the Crystallography Open Database"}, "values": {"largest_r_pm_per_V": 2.24, "largest_n3r_pm_per_V": 20.5, "largest_n3r_over_the_permittivity_along_the_field_pm_per_V": 2.25, "of_the_largest_r": {"light_polarised": "along c", "field": "along c", "electrons_part_pm_per_V": 0.71, "ions_part_pm_per_V": 1.54, "clamped_permittivity_along_the_field": 9.11, "vibrations_that_give_most": [{"frequency_cm-1": 621, "part_pm_per_V": 1.54, "kinetic_energy": "66% on N and 34% on Al"}]}, "r_pm_per_V": {"r33": 2.24, "r13": -0.7, "r51": -0.47}, "electrons_parts_pm_per_V": {"r33": 0.71, "r13": 0.03, "r51": 0.03}, "ions_parts_pm_per_V": {"r33": 1.54, "r13": -0.74, "r51": -0.5}, "refractive_indices_for_light_polarised": {"across c": 2.043, "along c": 2.09}}, "measured": ["Measured: refractive index 2.2 (at 400 nm, in the basal plane, 300 K).", "Measured: refractive index 2.2 (at 589 nm, along c).", "Measured: refractive index 2.13 (at 589 nm, in the basal plane)."], "ground_state": {"method": "r²SCAN", "program": "dft", "energy_above_hull_meV_per_atom": 0, "magnetic_order": "none"}, "notes_on_the_results": {"notes": ["The electrons' response keeps r²SCAN's own gap, which is about 4.9 eV on its k-mesh, though a mesh can miss the band edges. The cell is clamped, as above its acoustic resonances, so the part that a piezoelectric strain adds is left out.", "The product n³r is largest for about the same light and field as r.", "The ratio of n³r to the clamped permittivity along the field is largest for about the same light and field as r.", "The structure was relaxed with older ones. The vibrations and the Born charges have the older ones too.", "The remaining notes are on the crystal's structure and ground state.", "Only estimates put some other structures of this formula higher, so one may still be lower. They rest partly on a stored DFT result in the DFT code's r²SCAN, and partly on structures that a learned potential relaxed, and DFT didn't."]}, "run_times": {"this_property": ["r²SCAN DFPT Γ-point phonons, permittivity and Born charges with their ground state (4 atoms, 320 k-points, 384-point k-mesh for the field's response in a reduced basis): 82 s on 4 vCPUs (Intel Xeon).", "r²SCAN DFPT Raman tensors and χ⁽²⁾ with their ground state (4 atoms, 100 k-points, further k-points of its own for the field's response): 12 s on 16 vCPUs (Intel Xeon).", "Together these used 8.7 vCPU-minutes."]}}